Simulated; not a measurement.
{"formula": "Rb2Sn2O3", "space_group": "R-3m", "property": "phonon spectrum", "method": {"name": "harmonic phonons by finite displacements in r²SCAN", "program": "The DFT code for the forces and phonopy 4.13 for the interpolation, with our own scripts for the force constants and sums", "known_error": "In our tests of r²SCAN on insulators without moments, the highest optical frequency at Γ, without any longitudinal shift, was typically 1.3% from the measured one (91 crystals) and the entropy at 298 K 1.2% (62), with nine in ten within about 6 and 4%, but one soft polar mode was 30% too low."}, "notes": ["The force constants are from frozen waves at 4 distinct wavevectors, on a superlattice that is at least 12 Å across.", "The LO–TO splitting is from Born charges and ε∞ found by perturbation theory with r²SCAN.", "The optical frequencies at Γ are without the shift of the longitudinal modes.", "The sums over the modes are given whether or not the crystal survives to each temperature, and leave out anharmonicity and thermal expansion.", "An instability between the calculated wavevectors could be missed, as could a weak one to a uniform strain.", "The Debye temperature is that of a Debye spectrum with the same mean frequency, and can lie far from the usual one, which rests on the sound waves.", "The dispersion's lines are in the reciprocal axes of the conventional cell, and run from Γ up to the wave that doubles the primitive cell. A point with * is interpolated, which is least sure for the lowest branches, and can make a real mode imaginary. At ζ = 0 the longitudinal modes have their shift for that direction.", "Wavevectors q are in the reciprocal axes of the conventional cell.", "The values leave out spin–orbit coupling.", "The remaining notes are on the crystal's structure and ground state.", "The gap in r²SCAN is typically 20 to 30% too narrow, by our tests."], "values": {"has_imaginary_modes": false, "highest_frequency_cm-1": 730, "optical_frequencies_at_gamma_cm-1": [59, 59, 70, 82, 82, 94, 105, 105, 108, 197, 197, 214, 245, 245, 261, 541, 541, 697], "highest_longitudinal_frequency_at_gamma_cm-1": 730, "frequencies_at_zone_boundary_cm-1": {"q = (0, 0, 3/2)": [40, 40, 62, 69, 69, 70, 81, 81, 94, 99, 106, 106, 198, 198, 214, 246, 246, 307, 547, 547, 729], "q = (1/2, 0, 1/2)": [46, 49, 53, 69, 74, 81, 86, 92, 93, 100, 161, 168, 173, 192, 224, 239, 247, 274, 550, 652, 701], "q = (0, 1/2, 1)": [52, 62, 66, 67, 70, 75, 86, 91, 92, 101, 162, 168, 171, 195, 222, 232, 264, 275, 544, 645, 679]}, "dispersion_cm-1": {"(ζ, 0, 0)": {"ζ = 0": [0, 0, 0, 59, 59, 71, 82, 85, 94, 105, 108, 117, 197, 197, 214, 245, 253, 261, 541, 656, 697], "ζ = 3/8*": [35, 48, 59, 69, 72, 76, 86, 94, 94, 101, 148, 155, 181, 194, 229, 230, 253, 271, 548, 660, 693], "ζ = 3/4*": [49, 50, 55, 69, 70, 75, 82, 88, 99, 104, 125, 130, 190, 197, 220, 237, 257, 286, 546, 599, 713], "ζ = 9/8*": [39, 45, 56, 64, 69, 72, 81, 85, 101, 103, 108, 110, 196, 197, 215, 244, 250, 298, 546, 563, 723], "ζ = 3/2": [52, 62, 66, 67, 70, 75, 86, 91, 92, 101, 162, 168, 171, 195, 222, 232, 264, 275, 544, 645, 679]}, "(ζ, ζ, 0)": {"ζ = 0": [0, 0, 0, 59, 59, 71, 82, 85, 94, 105, 108, 117, 197, 197, 214, 245, 253, 261, 541, 656, 697], "ζ = 1/6*": [28, 44, 60, 65, 69, 75, 86, 92, 103, 107, 115, 145, 187, 196, 224, 234, 257, 266, 546, 663, 692], "ζ = 1/4*": [39, 56, 63, 63, 71, 81, 88, 93, 100, 121, 130, 170, 171, 198, 222, 239, 251, 272, 548, 669, 682], "ζ = 1/3*": [48, 57, 61, 65, 71, 82, 91, 93, 95, 141, 143, 143, 178, 208, 209, 243, 256, 273, 547, 668, 674], "ζ = 1/2": [52, 62, 66, 67, 70, 75, 86, 91, 92, 101, 162, 168, 171, 195, 222, 232, 264, 275, 544, 645, 679]}, "(0, 0, ζ)": {"ζ = 0": [0, 0, 0, 59, 59, 72, 82, 82, 94, 105, 105, 120, 197, 197, 214, 245, 245, 294, 541, 541, 730], "ζ = 3/8*": [14, 14, 24, 62, 62, 70, 81, 81, 94, 105, 105, 118, 197, 197, 214, 245, 245, 296, 542, 542, 730], "ζ = 3/4*": [26, 26, 46, 67, 67, 67, 80, 80, 94, 105, 105, 112, 197, 197, 214, 245, 245, 300, 544, 544, 729], "ζ = 9/8*": [36, 36, 61, 65, 69, 69, 80, 80, 94, 104, 106, 106, 198, 198, 214, 246, 246, 305, 546, 546, 729], "ζ = 3/2": [40, 40, 62, 69, 69, 70, 81, 81, 94, 99, 106, 106, 198, 198, 214, 246, 246, 307, 547, 547, 729]}}, "density_of_states": {"bin_width_cm-1": 40, "percent_of_modes": [2, 26, 21, 6, 11, 9, 9, 1, 0, 0, 0, 0, 0, 5, 1, 1, 3, 4, 0]}, "mean_frequency_cm-1": 204, "mean_frequency_by_element_cm-1": {"Rb": 80, "Sn": 153, "O": 320}, "debye_temperature_of_the_mean_frequency_K": 391, "widest_gap_cm-1": 234, "branch_groups": [{"branches": 18, "range_cm-1": [0, 307], "kinetic_energy_percent": {"O": 34, "Rb": 33, "Sn": 32}}, {"branches": 3, "range_cm-1": [541, 730], "kinetic_energy_percent": {"O": 94}}], "zero_point_energy_meV_per_atom": 37.9, "vibrational_free_energy_meV_per_atom": {"50 K": 37, "100 K": 32, "200 K": 10, "298 K": -22, "600 K": -162, "1000 K": -405}, "vibrational_entropy_J_per_K_mol_atoms": {"50 K": 5.8, "100 K": 14.5, "200 K": 27.0, "298 K": 35.5, "600 K": 51.8, "1000 K": 64.3}, "isochoric_heat_capacity_J_per_K_mol_atoms": {"50 K": 9.4, "100 K": 15.6, "200 K": 20.3, "298 K": 22.2, "600 K": 24.1, "1000 K": 24.6}, "isochoric_specific_heat_at_298_K_J_per_g_K": 0.341, "mean_on_site_force_constant_N_per_m": {"Rb": 36, "Sn": 245, "O": 142}, "rms_displacement_along_one_axis_at_298_K_Å": {"Rb": 0.134, "Sn": 0.103, "O": 0.153}, "rms_displacement_along_one_axis_at_0_K_Å": {"Rb": 0.052, "Sn": 0.039, "O": 0.076}, "rms_displacement_by_axis_at_298_K_Å": {"Rb": {"c": 0.145, "perpendicular to c": 0.128}, "Sn": {"c": 0.112, "perpendicular to c": 0.098}, "O": {"c": 0.199, "perpendicular to c": 0.125}}}, "structure": {"cell": {"a": 6.111, "c": 15.128}, "sites": [["Rb", "3a", 0, 0, 0], ["Rb", "3b", 0, 0, 0.5], ["Sn", "6c", 0, 0, 0.2357], ["O", "9d", 0.5, 0, 0.5]], "relaxed_in": "r²SCAN", "starting_structure": "a measured one from the Crystallography Open Database"}, "ground_state": {"method": "r²SCAN", "program": "dft", "energy_above_hull_meV_per_atom": 0, "magnetic_order": "none"}, "notes_on_the_results": {"notes": ["The zone's boundary is listed only where a wave doubles the cell. The softest mode there has 64% of its kinetic energy on Sn, 25% on Rb and 11% on O, and moves the atoms mostly perpendicular to c."]}, "run_times": {"this_property": ["r²SCAN single point, 11 runs (7 atoms, 200 k-points): 13 to 33 s each on 4 vCPUs (AMD EPYC), summing to 5.5 min.", "r²SCAN single point, 19 runs (14 atoms, 100 k-points): 9 to 16 s each on 16 vCPUs (AMD EPYC), summing to 4.1 min.", "r²SCAN DFPT permittivity and Born charges with their ground state (7 atoms, 5×5×5 k-mesh, 7×7×7 k-mesh for the density and further k-points of its own for the field's response): 50 s on 4 vCPUs (Intel Xeon 6975P-C).", "phonopy, phonon spectrum and thermal properties from given force constants (7 atoms): 2 s on 4 vCPUs (AMD EPYC).", "phonopy, phonon density of states from given force constants (7 atoms): 1 s on 4 vCPUs (AMD EPYC).", "phonopy, phonon dispersion from given force constants (7 atoms): 2 s on 4 vCPUs (AMD EPYC).", "Together these used 91 vCPU-minutes."]}}